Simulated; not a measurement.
{"material": "amorphous GeO₂", "defect": "P in place of Ge", "method": "These results are calculated by density functional theory, in the hybrid HSE06 unless a key names another functional. The film is modelled by 6 periodic cells, with no surface, which were chosen from 11 for a low energy and a wide gap. First the learned potential PET-MAD-S 1.6 quenched them from the melt at about 60 K/ps, with springs to keep hot anions from pairing. r²SCAN then aged each by keeping whichever of over 100 local disturbances lowered it, and r²SCAN+rVV10 relaxed it to zero stress. Plain r²SCAN then relaxed its atoms once more. Each site is a random Ge atom of a cell. The film only relaxes about the defect, and isn't melted or annealed with it, so an impurity that was there during growth may be bonded otherwise. Our plane-wave PAW DFT code relaxed each charge at fixed volume and spin, first in r²SCAN (500 eV) from distorted starts and from the neighbouring charges' structures, and then in HSE06 (450 eV) from the best of those, at the k-point (¼, ¼, ¼), with Γ too for the band edges. Spin–orbit coupling and zero-point motion are left out. Charged cells have Kumagai and Oba's correction, and vertical levels that of Gake et al., both in our own code, with the film's dielectric constants from perturbation theory in r²SCAN, at Γ in one to three of its cells.", "known_error": "In our tests, mostly on vacancies, H and main-group guests in oxides and nitrides, a site's thermodynamic level in HSE06 moved by 0.05 eV in VASP at the same structures (root mean square), by 0.2 in a cell four times as large, and by 0.2 with 60% more starts, which moved a mean of six sites by 0.1. Most hardly moved, and a few by 1 eV or more. Those starts moved HSE06's vertical levels by 0.4 eV, and formation energies in both HSE06 and r²SCAN by 0.2, apart from two sites in Si₃N₄. Where we compared them, HSE06's gaps of such cells lay from about 1.5 eV under measured ones (SiO₂ and AlN) to about 1 over (Nb₂O₅), so whether a level near an edge is in a real film's gap isn't settled.", "check_against_measurements": "In HSE06, eleven vertical levels in amorphous oxides were 0.9 eV from measured absorption, photoemission and detrapping energies (root mean square), which misses our bar of 0.6, though an absorption also has the attraction that these leave out. The error in a change was 1.2 eV, against 2.1 for predicting none. HSE06's thermodynamic levels in two silicate glasses failed against redox potentials in melts: under 80% of pairs were in order, and changes were worse than predicting none. A melt compensates each charge and these cells don't, and the errors follow the defect's charge, by about 1 eV for each unit.", "definitions": "A level is the Fermi level at which two relaxed charges are equal in energy, whatever barrier lies between them. A vertical level keeps the atoms of its first charge, and has no attraction between electron and hole. Each method's edges are its own highest filled and lowest empty levels of the same cell with nothing added. They can be tail states, and they and the film's own traps can lie on the miscoordinated atoms that a fast quench leaves. U is the level at which a charge gains an electron less that at which it loses one. It is given only at sites where every carrier is on or beside the defect, and the spin on the P changes in both steps with no bond between anions made or broken, so its mean needn't be the difference of the mean levels. A carrier counts as spread if under about half of it lies in a sphere of 15 atoms' volume. So small a cell can't hold a shallow, hydrogen-like state. A state with no unpaired electron is spin-restricted. Each method has its own state of each charge, which is the lowest that it found, except that one with a spread carrier has to be 0.7 eV lower to count, and one with a carrier trapped elsewhere 0.5 eV. Charges that weren't tried can be lower, as the film itself can trap further carriers. A bond is any contact within 0.45 Å of the covalent radii's sum that no third atom bridges at over 80°. Formation energies have the Fermi level at the method's own valence edge, and exchange atoms with black P and Ge. They leave out what the glass itself gained, where undoing the defect shows a gain. If the P held all the change, its formal valence would be the charge plus 4. An atom's spin or share is that in its Voronoi cell.", "charges_tried": ["+1", "0", "−1"], "site": "3 of 6", "place_angstrom": [1.08, 4.96, 7.02], "bonds_of_the_Ge_that_was_there_in_r2scan": "O at 1.74, O at 1.74, O at 1.75, O at 1.75 Å", "the_host_cells_atoms_by_number_of_bonds_in_r2scan": {"Ge": {"4": 36}, "O": {"2": 72}}, "structure_before_relaxing_made_from_the_r2scan_host": {"lattice_angstrom": [[11.871, 0.337, -0.143], [0.337, 11.503, -0.163], [-0.143, -0.163, 11.832]], "positions_angstrom": {"Ge1": [6.49, 5.72, 2.57], "Ge2": [10.63, 5.95, 10.09], "Ge3": [8.64, 4.11, 6.23], "Ge4": [8.66, 0.97, 2.35], "Ge5": [1.53, 6.76, 9.7], "Ge6": [4.38, 7.47, 6.93], "Ge7": [0.75, 2.35, 8.6], "Ge8": [7.07, 1.89, 9.2], "Ge9": [2.0, 2.02, 1.75], "Ge10": [11.28, 3.76, 1.53], "Ge11": [10.43, 9.79, 6.23], "Ge12": [10.94, 9.11, 3.03], "Ge13": [4.74, 0.14, 9.96], "Ge14": [5.95, 2.52, 6.36], "Ge15": [2.96, 2.74, 10.77], "Ge16": [10.2, 1.43, 7.1], "Ge17": [7.87, 9.61, 2.32], "Ge18": [10.35, 2.69, 4.35], "Ge19": [2.46, -0.08, 8.07], "Ge20": [8.98, 5.79, 0.71], "Ge21": [9.36, 3.16, 10.89], "Ge22": [9.09, 7.11, 7.65], "Ge23": [11.99, 11.28, 1.02], "Ge24": [6.32, 7.17, 9.45], "Ge25": [1.17, 9.81, 10.39], "Ge26": [5.7, 9.36, 11.66], "Ge27": [5.48, 4.32, 10.56], "Ge28": [6.53, 2.87, 1.51], "Ge29": [4.41, 2.28, 3.77], "Ge30": [5.75, 7.99, 4.33], "Ge31": [1.73, 9.08, 6.42], "Ge32": [0.99, 6.77, 4.46], "Ge33": [3.48, 6.62, 2.73], "Ge34": [3.84, 4.47, 5.81], "Ge35": [3.2, 8.12, 0.17], "O36": [11.49, 7.48, 3.33], "O37": [11.06, 1.67, 5.58], "O38": [2.1, 1.61, 7.77], "O39": [6.76, 9.13, 3.55], "O40": [5.52, 8.43, 6.01], "O41": [2.46, 7.19, 1.43], "O42": [9.08, 2.77, 7.31], "O43": [4.82, 8.44, 0.72], "O44": [2.28, 10.72, 6.39], "O45": [10.09, 0.27, 1.73], "O46": [4.38, 3.99, 4.21], "O47": [9.88, 4.24, 5.01], "O48": [7.93, 7.46, 8.9], "O49": [0.08, 3.75, 7.76], "O50": [7.67, 6.58, 1.54], "O51": [3.05, 7.05, 10.5], "O52": [8.33, 4.36, -0.11], "O53": [6.54, 6.42, 4.16], "O54": [0.44, 5.8, 10.69], "O55": [4.79, 3.66, 7.03], "O56": [0.74, 8.33, 9.57], "O57": [7.11, 3.57, 5.57], "O58": [8.68, 1.9, 9.9], "O59": [10.59, 2.71, 0.29], "O60": [4.82, 10.84, 11.33], "O61": [4.43, 10.92, 8.32], "O62": [7.86, 1.84, 1.06], "O63": [2.23, 5.81, 3.68], "O64": [4.19, 7.98, 3.56], "O65": [1.06, 0.57, 1.58], "O66": [0.29, 6.03, 5.89], "O67": [5.19, 6.67, 8.23], "O68": [9.32, 8.48, 6.59], "O69": [6.66, 1.46, 7.54], "O70": [6.44, 0.49, 10.02], "O71": [2.78, 1.84, 3.31], "O72": [0.3, 9.51, 2.17], "O73": [10.33, 5.21, 1.71], "O74": [7.35, 9.62, 0.65], "O75": [1.84, 11.0, 9.33], "O76": [2.95, 8.32, 7.47], "O77": [11.46, 2.91, 3.05], "O78": [10.56, 6.72, 8.52], "O79": [6.13, 5.95, 10.69], "O80": [3.72, 4.3, 10.41], "O81": [9.85, 11.31, 6.92], "O82": [3.98, 1.7, 9.82], "O83": [1.92, 5.91, 8.23], "O84": [11.67, 10.81, 11.13], "O85": [1.7, 8.34, 4.85], "O86": [10.59, 10.02, 4.5], "O87": [3.21, 2.17, 0.51], "O88": [3.9, 6.21, 5.83], "O89": [6.46, 3.53, 9.34], "O90": [1.13, 3.53, 1.41], "O91": [9.57, 6.65, 11.31], "O92": [7.99, 11.25, 2.85], "O93": [11.98, 9.39, 6.93], "O94": [5.69, 3.48, 0.15], "O95": [11.3, 1.53, 8.46], "O96": [8.88, 1.99, 3.73], "O97": [5.07, 1.51, 5.2], "O98": [4.82, 5.72, 2.0], "O99": [5.89, 8.75, 10.04], "O100": [9.41, 8.8, 2.23], "O101": [2.19, 4.01, 6.08], "O102": [1.3, 2.78, 10.2], "O103": [5.44, 1.89, 2.43], "O104": [2.25, 9.48, 11.74], "O105": [10.28, 4.25, 9.87], "O106": [7.13, 4.12, 2.59], "O107": [8.41, 5.7, 6.88], "P108": [1.08, 4.96, 7.02]}}, "gap_in_hse06_ev": 5.15, "gap_in_r2scan_ev": 3.84, "levels": [{"charges": "+1/0", "above_valence_edge_in_hse06_ev": 5.11, "below_conduction_edge_in_hse06_ev": 0.04, "above_valence_edge_in_r2scan_ev": 4.05, "notes_on_hse06": ["Here a carrier lies mainly on the film's atoms beyond the defect's first neighbours at charge 0, in a trap that the film has anyway or that the defect made."]}, {"charges": "0/−1", "above_valence_edge_in_hse06_ev": 3.98, "below_conduction_edge_in_hse06_ev": 1.17, "above_valence_edge_in_r2scan_ev": 3.0, "notes_on_hse06": ["Here a carrier lies mainly on the film's atoms beyond the defect's first neighbours at charge 0, in a trap that the film has anyway or that the defect made."]}, {"charges": "+1/−1", "above_valence_edge_in_hse06_ev": 4.55, "below_conduction_edge_in_hse06_ev": 0.6, "above_valence_edge_in_r2scan_ev": 3.53}], "vertical_levels": [{"from_charge": "−1", "to_charge": "0", "above_valence_edge_in_hse06_ev": 2.19, "below_conduction_edge_in_hse06_ev": 2.96}], "states_in_hse06": [{"charge": "+1", "unpaired_electrons": 0, "lowest_of_the_charges_tried_at_fermi_levels": "below 4.55 eV", "formation_energy_in_r2scan_ev": -4.12, "correction_included_in_hse06_ev": 0.24, "bonds_of_the_added_P": "O at 1.52, O at 1.53, O at 1.53, O at 1.54 Å", "unpaired_electrons_tried_in_either_method": [0], "starts": {"HSE06": 1, "r²SCAN": 9}, "largest_force_ev_per_angstrom": 0.027, "relaxed_positions_of_atoms_that_moved_over_0.15_angstrom": {"Ge34": [3.97, 4.53, 5.88], "O36": [11.42, 7.47, 3.58], "O49": [0.28, 3.93, 7.69], "O66": [0.48, 5.83, 6.0], "O83": [1.78, 5.9, 8.14], "O95": [11.28, 1.74, 8.45], "O101": [2.3, 4.17, 6.38], "O107": [8.43, 5.8, 6.76]}}, {"charge": "0", "unpaired_electrons": 1, "carriers": "some trapped elsewhere in the film", "formation_energy_in_r2scan_ev": -0.07, "bonds_of_the_added_P": "O at 1.49, O at 1.54, O at 1.54, O at 1.55 Å", "atoms_with_most_spin": [{"atom": "Ge34", "spin": 0.54, "from_the_added_atom_angstrom": 3.1, "bonds": "O at 1.77, O at 1.80, O at 1.86, O at 2.12 Å"}, {"atom": "O46", "spin": 0.14, "from_the_added_atom_angstrom": 4.7, "bonds": "Ge at 1.75, Ge at 1.86 Å"}, {"atom": "O101", "spin": 0.11, "from_the_added_atom_angstrom": 1.5, "bonds": "P at 1.49, Ge at 2.12 Å"}], "other_minima": [{"uncorrected_energy_over_this_in_hse06_ev": 0.08, "unpaired_electrons": 1, "carriers": "some spread over the cell"}], "unpaired_electrons_tried_in_either_method": [1], "starts": {"HSE06": 3, "r²SCAN": 17}, "largest_force_ev_per_angstrom": 0.022, "relaxed_positions_of_atoms_that_moved_over_0.15_angstrom": {"Ge1": [6.38, 5.57, 2.83], "Ge2": [10.09, 6.46, 10.22], "Ge3": [8.9, 4.34, 6.12], "Ge4": [8.59, 0.81, 2.47], "Ge5": [0.93, 7.13, 9.73], "Ge6": [4.15, 7.38, 6.96], "Ge7": [0.98, 2.46, 8.44], "Ge9": [1.96, 1.98, 1.97], "Ge10": [11.22, 3.84, 1.4], "Ge11": [10.31, 9.94, 6.15], "Ge14": [6.12, 2.75, 6.3], "Ge16": [10.39, 1.58, 6.91], "Ge17": [7.79, 9.43, 2.44], "Ge18": [10.18, 2.6, 4.16], "Ge20": [8.85, 5.83, 0.91], "Ge21": [9.36, 3.48, 10.71], "Ge22": [8.92, 7.32, 7.47], "Ge23": [11.97, 11.27, 1.23], "Ge24": [6.23, 7.04, 9.27], "Ge25": [1.19, 10.11, 10.48], "Ge26": [5.86, 9.11, 11.47], "Ge30": [5.65, 7.96, 4.46], "Ge34": [3.68, 4.42, 5.84], "Ge35": [3.12, 8.04, -0.06], "O36": [11.43, 7.48, 3.64], "O37": [11.19, 1.8, 5.35], "O38": [2.32, 1.66, 7.66], "O39": [6.86, 9.01, 3.83], "O40": [5.23, 8.47, 6.08], "O42": [9.36, 2.97, 7.14], "O43": [4.82, 8.1, 0.14], "O44": [2.17, 10.7, 6.54], "O45": [9.98, 0.0, 1.85], "O47": [9.83, 4.22, 4.64], "O48": [7.32, 6.83, 7.93], "O49": [0.37, 3.87, 7.49], "O50": [7.58, 6.47, 1.87], "O51": [2.54, 6.98, 10.33], "O52": [8.37, 4.36, 0.04], "O53": [6.41, 6.37, 4.36], "O54": [-0.13, 6.36, 10.88], "O56": [0.54, 8.81, 9.52], "O57": [7.23, 4.03, 5.81], "O58": [8.75, 2.14, 9.81], "O59": [10.9, 3.17, -0.18], "O60": [5.05, 10.63, 11.19], "O62": [7.98, 1.83, 1.19], "O64": [4.26, 8.04, 3.39], "O65": [1.0, 0.52, 2.05], "O66": [0.72, 5.7, 5.87], "O67": [4.69, 6.87, 8.51], "O68": [9.05, 8.78, 6.52], "O69": [6.92, 1.66, 7.41], "O70": [6.54, 0.53, 9.87], "O71": [2.88, 1.85, 3.44], "O73": [10.39, 5.36, 1.65], "O74": [7.24, 9.24, 0.81], "O75": [1.95, 11.26, 9.44], "O76": [2.63, 8.12, 7.48], "O77": [10.73, 2.6, 2.53], "O78": [9.84, 7.59, 8.93], "O80": [3.74, 4.26, 10.59], "O81": [9.98, 11.5, 6.85], "O82": [3.98, 1.61, 9.95], "O83": [0.51, 6.26, 8.25], "O84": [11.81, 11.12, 11.32], "O86": [10.53, 10.14, 4.43], "O87": [2.93, 2.08, 0.53], "O90": [1.06, 3.5, 1.85], "O91": [9.05, 6.87, 11.54], "O92": [7.75, 11.13, 2.7], "O93": [11.8, 9.26, 6.76], "O95": [11.51, 1.7, 8.24], "O96": [8.75, 1.62, 4.01], "O97": [5.44, 1.64, 5.11], "O99": [6.53, 8.61, 9.94], "O100": [9.36, 8.67, 2.36], "O101": [2.57, 5.02, 7.54], "O102": [1.4, 2.95, 10.04], "O105": [9.83, 4.81, 9.66], "O106": [7.07, 3.99, 2.74], "O107": [9.46, 5.9, 6.62], "P108": [1.11, 5.22, 7.28]}}, {"charge": "−1", "unpaired_electrons": 0, "carriers": "on or beside the defect", "lowest_of_the_charges_tried_at_fermi_levels": "above 4.55 eV", "formation_energy_in_r2scan_ev": 2.93, "correction_included_in_hse06_ev": 0.21, "bonds_of_the_added_P": "O at 1.49, O at 1.54, O at 1.55, O at 1.56 Å", "unpaired_electrons_tried_in_either_method": [0, 2], "starts": {"HSE06": 1, "r²SCAN": 33}, "largest_force_ev_per_angstrom": 0.018, "relaxed_positions_of_atoms_that_moved_over_0.15_angstrom": {"Ge1": [6.18, 5.29, 3.01], "Ge2": [9.98, 6.42, 10.36], "Ge3": [8.97, 4.34, 6.15], "Ge4": [8.61, 0.74, 2.5], "Ge5": [0.81, 7.12, 9.84], "Ge6": [4.11, 7.35, 6.99], "Ge7": [0.95, 2.47, 8.47], "Ge8": [7.14, 1.96, 9.06], "Ge9": [1.98, 2.03, 1.99], "Ge10": [11.18, 3.81, 1.42], "Ge11": [10.3, 9.9, 6.22], "Ge14": [6.11, 2.89, 6.31], "Ge16": [10.37, 1.55, 6.95], "Ge17": [7.8, 9.34, 2.49], "Ge18": [10.2, 2.57, 4.18], "Ge20": [8.67, 5.71, 1.05], "Ge21": [9.3, 3.44, 10.74], "Ge22": [8.91, 7.28, 7.56], "Ge23": [12.06, 11.28, 1.37], "Ge24": [6.21, 6.99, 9.29], "Ge25": [1.18, 10.12, 10.54], "Ge26": [5.89, 9.08, 11.48], "Ge28": [6.69, 2.7, 1.47], "Ge29": [4.68, 2.44, 3.69], "Ge30": [5.64, 7.89, 4.48], "Ge31": [1.59, 9.08, 6.51], "Ge32": [1.14, 6.76, 4.56], "Ge34": [3.48, 4.33, 5.95], "Ge35": [3.12, 8.04, -0.06], "O36": [11.46, 7.45, 3.71], "O37": [11.16, 1.72, 5.38], "O38": [2.3, 1.67, 7.7], "O39": [6.86, 8.95, 3.88], "O40": [5.22, 8.41, 6.11], "O42": [9.38, 2.97, 7.18], "O43": [4.83, 8.08, 0.09], "O44": [2.13, 10.73, 6.56], "O45": [10.07, -0.03, 2.01], "O46": [5.0, 4.13, 3.94], "O47": [9.94, 4.2, 4.7], "O48": [7.31, 6.75, 7.97], "O49": [0.31, 3.88, 7.57], "O50": [7.42, 6.36, 2.03], "O51": [2.44, 6.97, 10.38], "O52": [8.27, 4.27, 0.05], "O53": [6.35, 6.3, 4.44], "O54": [-0.23, 6.35, 11.0], "O55": [4.9, 3.89, 7.02], "O56": [0.43, 8.81, 9.67], "O57": [7.33, 4.03, 5.73], "O58": [8.74, 2.1, 9.8], "O59": [10.83, 3.11, -0.14], "O60": [5.11, 10.61, 11.18], "O62": [8.05, 1.66, 1.13], "O65": [1.11, 0.52, 2.19], "O66": [0.74, 5.73, 5.97], "O67": [4.66, 6.9, 8.56], "O68": [9.05, 8.75, 6.63], "O69": [6.91, 1.73, 7.36], "O70": [6.53, 0.5, 9.79], "O71": [2.98, 2.09, 3.4], "O72": [0.33, 9.35, 2.29], "O74": [7.23, 9.23, 0.86], "O75": [1.9, 11.25, 9.44], "O76": [2.64, 8.18, 7.56], "O77": [10.83, 2.56, 2.59], "O78": [9.75, 7.56, 9.07], "O80": [3.75, 4.23, 10.62], "O81": [9.95, 11.48, 6.91], "O82": [3.96, 1.58, 9.95], "O83": [0.42, 6.28, 8.34], "O84": [11.87, 11.17, 11.45], "O87": [2.93, 2.03, 0.52], "O90": [1.04, 3.51, 1.77], "O91": [8.92, 6.76, 11.67], "O92": [7.83, 11.04, 2.8], "O93": [11.8, 9.27, 6.86], "O94": [5.77, 3.25, 0.13], "O95": [11.5, 1.68, 8.27], "O96": [8.73, 1.66, 3.99], "O97": [5.36, 1.77, 5.16], "O99": [6.59, 8.55, 9.97], "O100": [9.4, 8.63, 2.39], "O101": [2.5, 5.02, 7.73], "O102": [1.39, 2.93, 10.08], "O103": [5.52, 1.73, 2.33], "O104": [2.38, 9.51, 11.65], "O105": [9.79, 4.79, 9.74], "O106": [7.25, 3.93, 2.56], "O107": [9.51, 5.9, 6.69], "P108": [1.07, 5.24, 7.4]}}]}